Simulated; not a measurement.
{"formula": "C7H13NO2S2", "space_group": "P2_1", "property": "Bader charges", "method": {"name": "r²SCAN+rVV10, with Bader's analysis of the density", "program": "our DFT code", "known_error": "In our tests on over 100 crystals, our DFT code's and VASP's mean charges of an element differed by 0.01 e in the median, and by about 0.3 e at most, in perchlorates, where our DFT code's match a calculation with all the electrons."}, "notes": ["Sites are numbered by element in the order of the structure's list, and are given only where an element's atoms differ by 0.05 e or more.", "A Bader charge is not an oxidation state: in a salt it's usually smaller, and in an alloy it also counts how the atoms share the space.", "Our own script averages the atoms' charges, and gives any maximum of the density on a bond between two like atoms of a non-metal or metalloid to those atoms.", "The remaining notes are on the crystal's structure and ground state.", "In a crystal of molecules, the gap in r²SCAN+rVV10 was typically 35 to 45% narrower than by G₀W₀ in our tests."], "structure": {"cell": {"a": 6.39, "b": 8.511, "c": 8.345, "beta": 104.68}, "sites": [["C", "2a", 0.0216, 0, 0.368], ["C", "2a", 0.1975, 0.5863, 0.0781], ["C", "2a", 0.1827, 0.1074, 0.317], ["C", "2a", 0.2317, 0.958, 0.7036], ["C", "2a", 0.3927, 0.4832, 0.1562], ["C", "2a", 0.4319, 0.3834, 0.0146], ["C", "2a", 0.4396, 0.1783, 0.6329], ["H", "2a", 0.0633, 0.876, 0.3605], ["H", "2a", 0.0611, 0.5095, 0.0242], ["H", "2a", 0.1406, 0.518, 0.7133], ["H", "2a", 0.1493, 0.6618, 0.1677], ["H", "2a", 0.134, 0.2303, 0.3206], ["H", "2a", 0.1898, 0.9099, 0.8124], ["H", "2a", 0.1925, 0.0803, 0.1914], ["H", "2a", 0.2305, 0.6606, 0.9808], ["H", "2a", 0.2865, 0.8619, 0.6364], ["H", "2a", 0.3037, 0.2597, 0.6016], ["H", "2a", 0.3515, 0.4046, 0.2479], ["H", "2a", 0.3453, 0.1877, 0.8969], ["H", "2a", 0.4161, 0.7482, 0.3192], ["O", "2a", 0.3044, 0.2597, 0.9855], ["O", "2a", 0.4403, 0.9192, 0.0657], ["N", "2a", 0.4094, 0.0725, 0.7636], ["S", "2a", -0.0155, 0.0349, 0.5737], ["S", "2a", 0.4602, 0.0886, 0.4386]], "relaxed_in": "r²SCAN+rVV10", "starting_structure": "a measured one from the Crystallography Open Database"}, "values": {"mean_charges_e": {"C": 0.32, "H": 0.1, "O": -1.24, "N": -1.06, "S": -0.02}, "charges_of_unlike_sites_e": {"C1": -0.09, "C2": -0.02, "C3": -0.09, "C4": 0.17, "C5": 0.32, "C6": 1.69, "C7": 0.24, "H1": 0.06, "H2": 0.03, "H3": 0.06, "H4": 0.04, "H5": 0.04, "H6": 0.08, "H7": 0.1, "H8": 0.03, "H9": 0.08, "H10": 0.08, "H11": 0.06, "H12": 0.62, "H13": 0.09}, "mean_basin_volumes_Å3": {"C": 7.7, "H": 5.6, "O": 17.1, "N": 9.1, "S": 24.0}}, "ground_state": {"method": "r²SCAN+rVV10", "program": "our DFT code", "energy_above_hull_meV_per_atom": 150, "magnetic_order": "none"}, "notes_on_the_results": {"notes": ["The remaining notes are on the crystal's structure and ground state.", "Its volume ends 5% smaller than in the measured structure from which it began. The calculation leaves out thermal and zero-point expansion."]}, "run_times": {"this_property": ["Our DFT code, r²SCAN+rVV10 single point with Bader charges (50 atoms, 90 k-points): 30 s on 16 vCPUs (AMD EPYC)."]}}